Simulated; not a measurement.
{"formula": "Ca5Mg4", "space_group": "C2/m", "property": "relaxed structure and formation energy", "method": {"name": "r²SCAN", "program": "dft", "known_error": "On alloys and other crystals with few anions or none in our tests, it missed measured formation enthalpies by 0.05 eV per atom and volumes by 1.5% on average. Its competing phases and elements may have used any of our builds. Put on one zero, their energies agreed within 0.13 meV per atom in nine of ten, but about one magnetic run in fifty ended in another state."}, "notes": ["A learned potential took the relaxation's first steps, and DFT finished it. No distortion of lower symmetry was looked for, except any that an order of spins or orbitals brings, so the crystal may be unstable against one.", "The hull is built from a list of measured and predicted phases of these elements, in the same method. Most of those were relaxed by a learned potential and then loosely by DFT, which in a few left the potential's cell as it was.", "The states at the Fermi level are averaged over about 0.1 eV.", "A label such as Ca1 counts that element's sites, in the structure's order.", "The formation energy is relative to fcc Ca and hcp Mg.", "Our list of phases has no other structure of this formula, so none was compared."], "values": {"formation_energy_eV_per_atom": -0.04, "energy_above_hull_meV_per_atom": 47, "cohesive_energy_eV_per_atom": 1.96, "band_gap_eV": 0.0, "states_at_fermi_level_per_eV_per_atom": 0.88, "unenhanced_sommerfeld_coefficient_mJ_per_K2_per_mol_of_atoms": 2.08, "density_g_per_cm3": 1.67, "volume_Å3_per_atom": 32.87, "magnetic_order": "none", "dimensions_of_bonding": 3, "is_polar": false, "nearest_neighbours_Å": {"Mg–Mg": 3.05, "Ca–Mg": 3.33}, "neighbours": {"Ca1": "6 Mg (4 at 3.59 and 2 at 3.72 Å) and 8 Ca (2 at 3.85, 4 at 3.88 and 2 at 3.89 Å)", "Ca2": "6 Mg (2 at 3.39, 1 at 3.46 and 3 at 3.52 Å) and 6 Ca at 3.78 to 3.89 Å", "Ca3": "4 Mg (1 at 3.33 and 3 at 3.44 Å) and 7 Ca at 3.78 to 3.88 Å", "Mg1": "2 Mg at 3.05 and 3.10 Å (75° apart) and 6 Ca at 3.44 to 3.72 Å", "Mg2": "1 Mg at 3.05 Å and 7 Ca at 3.33 to 3.59 Å"}, "lowest_mixture_of_other_formulas": [{"formula": "CaMg2", "space_group": "P6_3/mmc", "share_of_atoms": 0.667, "formation_energy_eV_per_atom": -0.131, "structure_is_from": "the Materials Project"}, {"formula": "Ca", "share_of_atoms": 0.333}], "energy_above_that_mixture_meV_per_atom": 47}, "structure": {"cell": {"a": 12.21, "b": 5.747, "c": 10.281, "beta": 124.89}, "sites": [["Ca", "2a", 0, 0, 0], ["Ca", "4i", 0.1261, 0, 0.4433], ["Ca", "4i", 0.2442, 0, 0.8768], ["Mg", "4i", 0.3554, 0, 0.3477], ["Mg", "4i", 0.464, 0, 0.7687]], "relaxed_in": "r²SCAN", "before_relaxation": {"source": "a calculated one from the Alexandria database", "space_group": "C2/m", "cell": {"a": 12.14, "b": 5.738, "c": 10.288, "beta": 124.96}, "sites": [["Ca", "2a", 0, 0, 0], ["Ca", "4i", 0.1263, 0, 0.4443], ["Ca", "4i", 0.2424, 0, 0.877], ["Mg", "4i", 0.3548, 0, 0.3453], ["Mg", "4i", 0.4624, 0, 0.772]]}}, "notes_on_the_results": {"notes": ["The relaxed crystal is itself among the listed phases, one from Alexandria.", "No lower state came from starting with parallel or opposed spins. The first, coarse run had moments, which died in the relaxation."]}, "run_times": {"relaxation_and_ground_state": ["The learned potential PET-MAD, first guess at the structure, which DFT may not use (9 atoms): 12 s on 4 vCPUs (Intel Xeon).", "r²SCAN single point, 3 runs (9 atoms): from 11 s (120 k-points, light settings) to 23 s (32 k-points, spin-polarised) on 4 vCPUs (AMD EPYC), summing to 46 s.", "r²SCAN single point, 8 runs: from 8 s to 14 s (both of those: 9 atoms, 108 k-points, spin-polarised, light settings) on 16 vCPUs (AMD EPYC), summing to 82 s.", "r²SCAN relaxation, 2 runs (9 atoms, 162 k-points, spin-polarised, 4 steps): 26 to 28 s each on 16 vCPUs (AMD EPYC).", "r²SCAN single point with band energies (9 atoms, 192 k-points, bands at 216 k-points): 12 s on 16 vCPUs (AMD EPYC).", "Together these used 43 vCPU-minutes."]}}